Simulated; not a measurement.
{"formula": "Pd4CuAs2", "space_group": "P4/mmm", "property": "orbital make-up of the electronic states", "method": {"name": "r²SCAN, with Löwdin's projections of the states", "program": "our DFT code", "known_error": "In our tests on 61 crystals, our DFT code and VASP agreed within 0.05 eV on a centre and 1 point on a share nine times in ten, but another choice of orbitals often changes a share by 10 to 60% of itself, and typically moves a centre by 0.1 eV, or by 0.3 for an early metal's d and 0.7 for a metal's p."}, "notes": ["Our DFT code projects the states on free atoms' orbitals, made orthogonal by Löwdin's method, and our own script averages over energy, so counts and shares are approximate.", "A shell's centre is the mean energy of the middle 80% of its filled states, over all its element's atoms, and its marks are the means around their 10% and 90% points. Its count includes its share of the bonds, so a formally empty shell has one too.", "Energies are from the Fermi level, and states are counted down to −12 eV, or −17 for As 4s and As 4p. A shell may have gaps between its marks, so its centre is a mean and needn't be a level. Weight in a distant band can pull a mark far out, and the centre too.", "Densities of states are of both spins, and are converged to about 5%, except beside narrow peaks and in dips. Those at the Fermi level are averaged over about 0.1 eV, so beside a steep edge they take in its tail.", "The rest of the states lies in shells that aren't named, such as most elements' outer s, or in no orbital, as between the atoms. Most metals' empty p shells aren't projected on, so their neighbours' counts and shares take in part of that weight."], "values": {"filled_shells": {"Pd 4d": {"electrons_per_atom": 9.2, "centre_eV": -3.25, "lower_mark_eV": -5.4, "upper_mark_eV": -1.5}, "Cu 3d": {"electrons_per_atom": 9.8, "centre_eV": -2.64, "lower_mark_eV": -4.2, "upper_mark_eV": -1.7}, "As 4s": {"electrons_per_atom": 1.7, "centre_eV": -11.69, "lower_mark_eV": -12.9, "upper_mark_eV": -2.8}, "As 4p": {"electrons_per_atom": 3.5, "centre_eV": -4.76, "lower_mark_eV": -6.7, "upper_mark_eV": -0.8}}, "states_at_the_fermi_level_per_eV_per_atom": 0.77, "mean_states_per_eV_per_atom_in_ranges_from_the_fermi_level": {"−1.5 to 0 eV": 0.54, "−0.3 to 0 eV": 0.78, "0 to 0.3 eV": 0.57, "0 to 1.5 eV": 0.39}, "shares_at_the_fermi_level_percent": {"Pd 4d": 47, "As 4p": 29, "As 4s": 7, "Cu 3d": 3, "the rest": 14}, "states_at_the_fermi_level_per_eV_per_atom_of_its_element": {"Pd 4d": 0.64, "Cu 3d": 0.17, "As 4s": 0.19, "As 4p": 0.77}}, "structure": {"cell": {"a": 4.079, "c": 6.513}, "sites": [["Pd", "4i", 0, 0.5, 0.2681], ["Cu", "1a", 0, 0, 0], ["As", "1b", 0, 0, 0.5], ["As", "1c", 0.5, 0.5, 0]], "relaxed_in": "r²SCAN", "starting_structure": "a calculated one from the Alexandria database"}, "ground_state": {"method": "r²SCAN", "program": "our DFT code", "energy_above_hull_meV_per_atom": 92, "magnetic_order": "none"}, "notes_on_the_results": {"notes": ["Within 1.5 eV of the Fermi level the density of states, per eV and atom and averaged over about 0.1 eV, is highest (1.18) at the lower end of that range. Within 1.5 eV of the Fermi level it is lowest (0.25) at −0.85 eV."]}, "run_times": {"this_property": ["Our DFT code, r²SCAN single point with density of states (7 atoms, 486 k-points, 2,560-point k-mesh for the density of states): 81 s on 4 vCPUs (Intel Xeon)."]}}